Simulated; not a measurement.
{"formula": "CaTi(PO4)2", "space_group": "C2/m", "property": "dielectric response", "method": {"name": "r²SCAN perturbation theory, at 0 K", "program": "dft"}, "notes": ["The indices and the reflectance, at normal incidence, hold well below the gap and above the vibrations, and the polarisability is by Clausius and Mossotti's relation. A single permittivity is a mean over directions, and the single index and the reflectance follow from the mean electronic permittivity. The principal indices are listed lowest first, and the birefringence is their spread.", "Tensors have x along a and y in the plane of a and b, and a Born tensor is that of the atom at its site's listed position, with a row for each direction of the field. An element's sites are numbered in the structure's order.", "The listed frequencies are harmonic, at Γ and transverse, with each degenerate set given once. Stability away from Γ wasn't calculated.", "The remaining notes are on the crystal's structure and ground state.", "The gap in r²SCAN is typically 20 to 30% too narrow, by our tests."], "caution": "Some of these results are doubtful; see the notes after them.", "values": {"static_permittivity": null, "electronic_permittivity": 3.44, "ionic_permittivity": null, "refractive_index": 1.85, "principal_refractive_indices": [1.795, 1.867, 1.9], "birefringence": 0.104, "reflectance_below_the_gap": 0.09, "electronic_polarisability_Å3_per_formula_unit": 15.7, "static_permittivity_tensor": null, "electronic_permittivity_tensor": [[3.6, 0, 0.05], [0, 3.49, 0], [0.05, 0, 3.23]], "born_charges_e": [{"site": "Ca", "mean": 2.59, "tensor": [[2.47, 0, 0.13], [0, 2.15, 0], [-0.32, 0, 3.15]]}, {"site": "Ti", "mean": 5.42, "tensor": [[6.28, 0, -1.19], [0, 5.58, 0], [0.91, 0, 4.39]]}, {"site": "P", "mean": 4.27, "tensor": [[4.54, 0, 0.99], [0, 4.74, 0], [-0.41, 0, 3.54]]}, {"site": "O1", "mean": -2.17, "tensor": [[-3.87, 0, -1.36], [0, -1.14, 0], [-1.03, 0, -1.49]]}, {"site": "O2", "mean": -1.75, "tensor": [[-1.78, 0, 0.18], [0, -1.37, 0], [0.63, 0, -2.11]]}, {"site": "O3", "mean": -2.18, "tensor": [[-1.63, -1.01, 0.36], [-0.94, -3.05, 0.94], [0.26, 0.54, -1.85]]}], "infrared_active_frequencies_cm-1": [16, 151, 157, 176, 239, 249, 295, 297, 408, 427, 459, 518, 576, 649, 913, 934, 1004, 1135], "permittivity_that_each_adds": null, "other_optical_frequencies_cm-1": [155, 162, 216, 230, 289, 374, 435, 465, 537, 564, 651, 930, 953, 1038, 1209], "highest_polar_longitudinal_frequency_cm-1": 1219}, "structure": {"cell": {"a": 7.987, "b": 5.233, "c": 6.999, "beta": 91.61}, "sites": [["Ca", "2a", 0, 0, 0], ["Ti", "2c", 0, 0, 0.5], ["P", "4i", 0.3604, 0, 0.7278], ["O", "4i", 0.2309, 0, 0.5612], ["O", "4i", 0.2866, 0, 0.9223], ["O", "8j", 0.0287, 0.2578, 0.2961]], "relaxed_in": "r²SCAN", "starting_structure": "a calculated one, made by putting other elements into a structure from the Materials Project or the Crystallography Open Database and relaxing it with the learned potential PET-OMat"}, "ground_state": {"method": "r²SCAN", "program": "dft", "energy_above_hull_meV_per_atom": 9, "magnetic_order": "none"}, "notes_on_the_results": {"notes": ["The static permittivity is too unsure to count as a result. A polar vibration, at 16 cm⁻¹, is too near zero to tell whether the crystal would distort, since for such a vibration a real frequency under 28 cm⁻¹ can't be told from an imaginary one. As calculated, the static permittivity would be 263 along b, and from 9.57 to 13.6 in the plane of a and c, with a mean of 95.6. The polar vibrations' mean frequency, weighted by what each adds and taken over inverse squares, is only roughly 17 cm⁻¹.", "The lowest optical vibration's kinetic energy is 50% Ca and 48% O, and the highest one's 58% O and 42% P.", "The structure's symmetry forbids piezoelectricity."], "on_the_method": {"known_error": "In our tests against measurements, in r²SCAN, electronic permittivities under 5, in transition metals' compounds, were typically 10% off (4 crystals)."}}, "run_times": {"this_property": ["r²SCAN DFPT Γ-point phonons, permittivity and Born charges with their ground state (12 atoms, 96 k-points, further k-points of its own for the field's response): 32 s on 16 vCPUs (Intel Xeon)."]}}